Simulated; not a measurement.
{"formula": "Cs2NaCoO4", "space_group": "P2_1/m", "property": "electric field gradients and quadrupole couplings", "method": {"name": "r²SCAN+U (U = 2.3 eV on Co)", "program": "dft", "known_error": "In our tests on 74 crystals, none a known magnet or with a U, 83 quadrupole couplings lay typically 10% from the measured ones, but small ones can be far off, and in four salts with nearly degenerate d orbitals Fe's Mössbauer splittings were mostly 1.6 to 3 times too large."}, "notes": ["The gradients are for atoms at rest. Vzz is the tensor's principal value of largest size. A coupling is the size of eQVzz/h, for the isotope's tabulated quadrupole moment Q (Stone, IAEA, INDC(NDS)-0833, 2021). A site's number counts its element's sites in the structure's order.", "The remaining notes are on the crystal's structure and ground state.", "In a compound of low-spin Fe, Co or Ni without moments, the gap in r²SCAN+U can be too wide as well as too narrow."], "structure": {"cell": {"a": 6.026, "b": 6.115, "c": 8.188, "beta": 92.47}, "sites": [["Cs", "2e", 0.1473, 0.25, 0.1814], ["Cs", "2e", 0.699, 0.25, 0.4935], ["Na", "2e", 0.629, 0.25, 0.9719], ["Co", "2e", 0.2091, 0.25, 0.7584], ["O", "2e", 0.1995, 0.25, 0.5535], ["O", "2e", 0.9492, 0.25, 0.8279], ["O", "4f", 0.3498, 0.0288, 0.8329]], "relaxed_in": "r²SCAN+U (U = 2.3 eV on Co)", "starting_structure": "a guess, made by putting other elements into another crystal's structure, and relaxing or resizing it with learned potentials"}, "values": {"sites": {"Cs1": {"Vzz_1e21_V_per_m2": 7.53, "asymmetry": 0.34, "isotope": "133Cs", "quadrupole_coupling_size_MHz": 0.625, "highest_NQR_line_MHz": 0.132}, "Cs2": {"Vzz_1e21_V_per_m2": -4.38, "asymmetry": 0.1, "isotope": "133Cs", "quadrupole_coupling_size_MHz": 0.363, "highest_NQR_line_MHz": 0.078}, "Na": {"Vzz_1e21_V_per_m2": 0.77, "asymmetry": 0.05, "Vzz_axis": "at 12° to its shortest bond (to O)", "isotope": "23Na", "quadrupole_coupling_size_MHz": 1.94, "highest_NQR_line_MHz": 0.969}, "Co": {"Vzz_1e21_V_per_m2": 2.49, "asymmetry": 0.37, "isotope": "59Co", "quadrupole_coupling_size_MHz": 25.3, "highest_NQR_line_MHz": 5.34}, "O1": {"Vzz_1e21_V_per_m2": 12.7, "asymmetry": 0.01, "isotope": "17O", "quadrupole_coupling_size_MHz": 7.88, "highest_NQR_line_MHz": 2.36}, "O2": {"Vzz_1e21_V_per_m2": 12.7, "asymmetry": 0.11, "isotope": "17O", "quadrupole_coupling_size_MHz": 7.89, "highest_NQR_line_MHz": 2.36}, "O3": {"Vzz_1e21_V_per_m2": 12.7, "asymmetry": 0.12, "isotope": "17O", "quadrupole_coupling_size_MHz": 7.86, "highest_NQR_line_MHz": 2.35}}}, "ground_state": {"method": "r²SCAN+U", "program": "dft", "energy_above_hull_meV_per_atom": 45, "magnetic_order": "none"}, "run_times": {"this_property": ["r²SCAN+U single point with electric field gradients (16 atoms, 120 k-points): 9 s on 16 vCPUs (AMD EPYC)."]}}